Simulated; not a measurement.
{"formula": "Ba7Al13", "space_group": "P-3m1", "property": "Raman spectrum", "method": {"name": "harmonic modes at Γ, from force constants by perturbation theory in r²SCAN", "program": "The DFT code, with our own scripts for the modes and their symmetries", "known_error": "In our tests on 8 metals, half of 23 measured Raman lines were met within 2.1%, but three were 13 to 15% off."}, "notes": ["The lines' areas aren't calculated.", "The k-points can move a metal's low modes far: in our tests a denser mesh raised one by half in one metal, and made a large imaginary one real in another."], "caution": "Some of these results are doubtful; see the notes after them.", "structure": {"cell": {"a": 6.039, "c": 17.274}, "sites": [["Ba", "1a", 0, 0, 0], ["Ba", "2c", 0, 0, 0.3929], ["Ba", "2d", "1/3", "2/3", 0.1084], ["Ba", "2d", "1/3", "2/3", 0.322], ["Al", "2d", "1/3", "2/3", 0.6538], ["Al", "2d", "1/3", "2/3", 0.9009], ["Al", "3f", 0.5, 0, 0.5], ["Al", "6i", 0.1616, 0.8384, 0.784]], "relaxed_in": "r²SCAN", "starting_structure": "a calculated one from the Materials Project"}, "values": {"lines_allowed_by_symmetry": 15, "strongest_line_cm-1": null, "strongest_line_percent_of_area": null, "strongest_line_efficiency_1e-9_per_cm_per_sr": null, "total_efficiency_1e-9_per_cm_per_sr": null, "lines": [{"frequency_cm-1": 45, "symmetry": "Eg", "kinetic_energy_and_motion": "Ba 73%, Al 27%"}, {"frequency_cm-1": 69, "symmetry": "A1g", "kinetic_energy_and_motion": "Ba 78%, Al 22%"}, {"frequency_cm-1": 84, "symmetry": "Eg", "kinetic_energy_and_motion": "Ba 96%"}, {"frequency_cm-1": 90, "symmetry": "A1g", "kinetic_energy_and_motion": "Ba 94%"}, {"frequency_cm-1": 97, "symmetry": "Eg", "kinetic_energy_and_motion": "Ba 98%"}, {"frequency_cm-1": 98, "symmetry": "A1g", "kinetic_energy_and_motion": "Ba 96%"}, {"frequency_cm-1": 123, "symmetry": "A1g", "kinetic_energy_and_motion": "Al 75%, Ba 25%"}, {"frequency_cm-1": 133, "symmetry": "Eg", "kinetic_energy_and_motion": "Al 83%, Ba 17%"}, {"frequency_cm-1": 165, "symmetry": "A1g", "kinetic_energy_and_motion": "Al 94%"}, {"frequency_cm-1": 179, "symmetry": "Eg", "kinetic_energy_and_motion": "Al 98%"}, {"frequency_cm-1": 188, "symmetry": "Eg", "kinetic_energy_and_motion": "Al 91%"}, {"frequency_cm-1": 208, "symmetry": "Eg", "kinetic_energy_and_motion": "Al 96%"}, {"frequency_cm-1": 215, "symmetry": "A1g", "kinetic_energy_and_motion": "Al 100%"}, {"frequency_cm-1": 260, "symmetry": "Eg", "kinetic_energy_and_motion": "Al 100%"}, {"frequency_cm-1": 310, "symmetry": "A1g", "kinetic_energy_and_motion": "Al 100%"}], "optical_modes_by_where_symmetry_allows_them": {"Raman": "7A1g + 8Eg", "infrared": "9A2u + 11Eu", "neither Raman nor infrared": "2A1u + A2g"}}, "ground_state": {"method": "r²SCAN", "program": "dft", "energy_above_hull_meV_per_atom": 30, "magnetic_order": "none"}, "notes_on_the_results": {"notes": ["In r²SCAN the crystal has no gap, so any laser would be in resonance.", "The lowest frequency is too near zero to tell whether the crystal would distort, since for such a vibration a real one under 26 cm⁻¹ can't be told from an imaginary one.", "An imaginary mode, Eu at 17i cm⁻¹, isn't Raman-active, and so isn't among the lines.", "Its harmonic spectrum, by frozen waves, has a mode of 21i cm⁻¹ at Γ, so the crystal may distort at 0 K, and all of this is for the undistorted structure."]}, "run_times": {"this_property": ["r²SCAN DFPT Γ-point phonons with their ground state (20 atoms, 192 k-points): 28 min on 16 vCPUs (AMD EPYC)."]}}